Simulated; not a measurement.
{"formula": "GdThAs2", "space_group": "R-3m", "property": "electric field gradients and quadrupole couplings", "method": {"name": "r²SCAN+rVV10", "program": "our DFT code", "known_error": "In our tests on 74 crystals, none a known magnet or with a U, 83 quadrupole couplings lay typically 10% from the measured ones, but small ones can be far off, and in four salts with nearly degenerate d orbitals Fe's Mössbauer splittings were mostly 1.6 to 3 times too large."}, "notes": ["The gradients are for atoms at rest. Vzz is the tensor's principal value of largest size. A coupling is the size of eQVzz/h, for the isotope's tabulated quadrupole moment Q (Stone, IAEA, INDC(NDS)-0833, 2021).", "Spin–orbit coupling is left out, which can move the gradients at and beside Gd and Th. In our tests it moved some heavy elements' by next to nothing, and Bi's in Bi₂Se₃ by over half.", "The gradient at Gd is less sure than the known error says: in our tests on three metals, Gd's was 0.4 to 1.6 times the measured one.", "We haven't compared a gradient at Th with measurement, so the known error doesn't cover it.", "The gradients are those of the magnetic state, whose order, uneven filling of the orbitals or slight distortion can give a site a gradient or an asymmetry that the structure's symmetry forbids. Where it makes a site's atoms differ, the largest is given. An NQR line leaves out the hyperfine field of that order, which would split it."], "caution": "Some of these results are doubtful; see the notes after them.", "values": {"sites": {"Gd": {"Vzz_1e21_V_per_m2": -0.76, "asymmetry": 0.13, "isotope": "155Gd", "quadrupole_coupling_size_MHz": 23.4, "highest_NQR_line_MHz": 11.7}, "Th": {"Vzz_1e21_V_per_m2": 2.33, "asymmetry": 0.07, "isotope": "229Th", "quadrupole_coupling_size_MHz": 175, "highest_NQR_line_MHz": 52.5}, "As": {"Vzz_1e21_V_per_m2": 0.38, "asymmetry": 0.03, "Vzz_axis": "along c", "isotope": "75As", "quadrupole_coupling_size_MHz": 2.87, "highest_NQR_line_MHz": 1.43}}}, "structure": {"cell": {"a": 4.199, "c": 20.455}, "sites": [["Gd", "3a", 0, 0, 0], ["Th", "3b", 0, 0, 0.5], ["As", "6c", 0, 0, 0.2517]], "relaxed_in": "r²SCAN+rVV10", "starting_structure": "a calculated one from the Alexandria database"}, "ground_state": {"method": "r²SCAN+rVV10", "program": "our DFT code", "energy_above_hull_meV_per_atom": 2, "magnetic_order": "antiferromagnetic"}, "repeats": [{"of": "a calculation of field gradients", "report": ["Electric field gradients at As, by VASP in r²SCAN+rVV10, for the crystal at rest. Vzz is the tensor's principal value of largest size, in 10²¹ V/m², and η its asymmetry. C_Q is the size of eQVzz/h, for ⁷⁵As, which has spin 3/2 and Q = +311 mb. Every atom is held where it was in our DFT code's calculation of the field gradients.", "As: Vzz = +0.35 along c and η = 0.04, so ⁷⁵As has C_Q = 2.66 MHz and its NQR line at 1.33 MHz. A coarser mesh of k-points changes it by 19%.", "Vzz at other sites: Gd −0.67, Th +1.96.", "Spin–orbit coupling is left out, which can move the gradients at and beside Gd and Th.", "In our tests in r²SCAN, gradients of under 10²¹ V/m² differed between the two codes by 0.09 × 10²¹ or more at one site in ten.", "The number of sites follows from the structure, which the repeat holds, so it isn't checked."]}], "notes_on_the_results": {"notes": ["At As, a coarser mesh of k-points changes the gradient by 19%.", "By Löwdin's projections, As's p orbital along the axis of Vzz holds 1.30 electrons, and the two across it 1.30 each on average. These counts move charge from anions to cations, so they compare only between sites with like neighbours, and to about 0.03 electron. In our tests an imbalance of under 0.2 electron followed the gradient poorly.", "At Gd and Th, a coarser mesh of k-points may change the gradient by up to a quarter, or by 0.04 × 10²¹ V/m² where it is small.", "The remaining notes are on the crystal's structure and ground state.", "r²SCAN+rVV10 can choose the wrong magnetic order in a metal."]}, "run_times": {"this_property": ["Our DFT code, r²SCAN+rVV10 single point with electric field gradients, 2 runs (8 atoms, spin-polarised): 62 s (972 k-points) and 1.9 min (2,000 k-points) on 16 vCPUs (Intel Xeon).", "Our DFT code, r²SCAN+rVV10 single point (8 atoms, 1,024 k-points, spin-polarised): 86 s on 16 vCPUs (Intel Xeon).", "Together these used 69 vCPU-minutes."]}}